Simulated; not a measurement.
{"formula": "ZnCr2Se4", "space_group": "Fd-3m", "property": "relaxed structure and ground state", "method": {"name": "PBEsol", "program": "VASP 6.6.1", "in_general": "The crystal is relaxed with density functional theory in VASP, a plane-wave PAW code, using PBEsol, a GGA functional, with spin. DFT starts from a learned potential's guess (PET-MAD or PET-OMat) where that lies near the starting structure, and from the starting structure too where the guess goes far. A few collinear magnetic orders are tried wherever a moment survives, and the relaxation keeps the starting symmetry unless such an order lowers it. All this is at 0 K, for perfectly ordered crystals, without zero-point energy, spin–orbit coupling, a Hubbard U or long-range dispersion forces. VASP gives the energies, forces and stresses, and our own optimiser moves the atoms and the cell, with the stress corrected for the finite cutoff."}, "structure": {"origin_choice": 2, "cell": {"a": 10.396}, "sites": [["Zn", "8a", 0.125, 0.125, 0.125], ["Cr", "16d", 0.5, 0.5, 0.5], ["Se", "32e", 0.2599, 0.2599, 0.2599]], "relaxed_in": "PBEsol", "starting_structure": "a calculated one from the Materials Project", "before_relaxation": {"space_group": "Fd-3m", "origin_choice": 2, "cell": {"a": 10.542}, "sites": [["Zn", "8a", 0.125, 0.125, 0.125], ["Cr", "16d", 0.5, 0.5, 0.5], ["Se", "32e", 0.2596, 0.2596, 0.2596]]}}, "values": {"volume_Å3_per_atom": 20.06, "density_g_per_cm3": 5.74, "formation_energy_eV_per_atom": -0.538, "band_gap_eV": 0.53, "least_direct_gap_eV": 0.6, "magnetic_order": "antiferromagnetic", "net_spin_moment_μB_per_formula_unit": 0.0, "largest_atomic_spin_moment_μB": 2.69}, "notes_on_the_results": {"notes": ["Relaxed ZnCr₂Se₄: space group Fd-3m, 14 atoms in the primitive cell, 20.06 Å³ per atom, 5.74 g/cm³", "Neighbours: Zn has 4 Se at 2.43 Å [ZnSe₄ tetrahedron]. Cr has 6 Se at 2.50 Å [CrSe₆ octahedron, angles 85 to 95°]. Se has 1 Zn at 2.43 Å and 3 Cr at 2.50 Å. The shortest Cr–Cr distance is 3.68 Å.", "Formation energy: −0.538 eV per atom, from hcp Zn (space group P6_3/mmc), bcc Cr (space group Im-3m) and trigonal Se (space group P3_121).", "Magnetism: antiferromagnetic, with no net moment. Spins are opposed in 1/3 of the Cr–Cr pairs at 3.68 Å. The spins form (100) layers 2.6 Å apart, two up and two down. The moments within atomic spheres, whose radii are about 0.4 of each atom's shortest bond and so grow with it, are Cr ±2.69; Se ±0.07 and ±0.02 μB.", "This is the lowest state found from seven collinear starts. On the structure relaxed from parallel spins, rougher runs with fewer k-points give the states these energies in meV per Cr, by the share of Cr–Cr pairs that are opposed: parallel, 0; this order (1/3 at 3.68 Å and 2/3 at 7.37 Å), +0.1; half at 3.68 Å and 2/3 at 7.37 Å, +10.2; 2/3 at 3.68 Å and 2/3 at 7.37 Å, +21. With each relaxed and with the full k-points, this state lies 3.3 meV per Cr below parallel spins. The list leaves out further states, from +26 up. In the list, the state at 0 is a metal.", "This order strains the crystal by up to 0.3% and shifts atoms by up to 0.02 Å, which is averaged out in the structure above.", "Band gap (PBEsol): 0.53 eV, indirect. The least direct gap is 0.60 eV. That is in the zone of the magnetic cell, which is twice as large as the crystal's primitive cell and folds its bands."]}, "run_times": {"this_calculation": ["VASP, PBEsol single point, 7 runs (14 atoms): from 33 s (16 k-points, spin-polarised, light settings) to 2.9 min (6×6×6 k-mesh, spin-polarised) on 16 vCPUs (AMD EPYC), summing to 9.2 min.", "VASP, PBEsol single point, 5 runs (28 atoms, spin-polarised): from 2.8 min (54 k-points, light settings) to 8.3 min (108 k-points) on 32 vCPUs, summing to 21 min.", "The learned potential PET-OMat, finite-difference Hessian to precondition DFT's relaxation, 2 runs: 9 s (14 atoms) and 11 s (28 atoms) on 4 vCPUs.", "VASP, PBEsol relaxation (14 atoms, 4×4×4 k-mesh, spin-polarised, 2 steps): 2.2 min on 16 vCPUs (AMD EPYC).", "VASP, PBEsol relaxation (28 atoms, 36 k-points, spin-polarised, 4 steps): 18 min on 32 vCPUs (AMD EPYC).", "VASP, PBEsol single point with band energies (28 atoms, 108 k-points, bands at 53 k-points, spin-polarised): 21 min on 32 vCPUs (Intel Xeon).", "Together these used 35 vCPU-hours."]}}